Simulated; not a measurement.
{"formula": "LiErF4", "space_group": "I4_1/a", "property": "Bader charges", "method": {"name": "r²SCAN, with Bader's analysis of the density", "program": "our DFT code", "known_error": "In our tests on ten compounds of lanthanides with 4f in the core, our DFT code's charge on the lanthanide was 0.03 to 0.08 e higher than VASP's, and no other element's differed by more."}, "notes": ["A Bader charge is not an oxidation state: in a salt it's usually smaller, and in an alloy it also counts how the atoms share the space.", "Our own script averages the atoms' charges, and gives any maximum of the density on a bond between two like atoms of a non-metal or metalloid to those atoms.", "The remaining notes are on the crystal's structure and ground state.", "Er is calculated as trivalent, with its 4f electrons held in the core, so their moment and levels are left out. Its PAW file is pslibrary's, regenerated with an added f projector that was set by agreement with VASP.", "The gap in r²SCAN is usually too narrow, but the 4f levels that are left out, above all Pr's and Tb's, can really lie inside a wide gap, and make the real one narrower still."], "caution": "The crystal's structure or ground state is in some doubt; see the notes after the results.", "structure": {"origin_choice": 2, "cell": {"a": 5.119, "c": 10.558}, "sites": [["Li", "4a", 0, 0.25, 0.125], ["Er", "4b", 0, 0.25, 0.625], ["F", "16f", 0.1657, 0.0324, 0.7939]], "relaxed_in": "r²SCAN", "starting_structure": "a calculated one, made by putting other elements into a structure from the Materials Project or the Crystallography Open Database and relaxing it with the learned potential PET-OMat"}, "values": {"mean_charges_e": {"Li": 0.92, "Er": 2.38, "F": -0.82}, "mean_basin_volumes_Å3": {"Li": 3.0, "Er": 11.7, "F": 13.6}}, "ground_state": {"method": "r²SCAN", "program": "our DFT code", "energy_above_hull_meV_per_atom": 0, "magnetic_order_without_4f_moments": "none"}, "notes_on_the_results": {"notes": ["The remaining notes are on the crystal's structure and ground state.", "Only estimates put some other structures of this formula higher, so one may still be lower. They rest partly on a stored DFT result in VASP's r²SCAN, shifted by a fit to the scale of our DFT code's r²SCAN, and partly on a structure that a learned potential relaxed, and DFT didn't."]}, "run_times": {"this_property": ["Our DFT code, r²SCAN single point with Bader charges (12 atoms, 300 k-points): 30 s on 4 vCPUs (Intel Xeon)."]}}